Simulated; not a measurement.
{"formula": "Cu2Au6Al", "space_group": "Fmmm", "property": "vacancy", "of": {"defect": "Au vacancy", "site": ["Au", "8h", 0, 0.3502, 0], "charge": 0}, "method": {"name": "r²SCAN supercell, relaxed in a fixed cell", "program": "dft", "known_error": "In 25 pure metals the vacancy's energy was 0.3 eV from the measured one on average and up to 1.1 eV off; no alloy or metallic compound was checked, and of magnetic compounds only two oxides, whose O vacancies were 0.3 and 0.9 eV too high."}, "notes": ["It is in a supercell of 54 atoms that repeats every 9.3 Å.", "In the compound the chemical potential of Au is at most its element's, and wherever it is lower, the vacancy costs less by as much.", "An element's sites are numbered in the order in which the structure lists them.", "The values leave out spin–orbit coupling."], "caution": "The crystal's structure or ground state is in some doubt; see the notes after the results.", "structure": {"cell": {"a": 4.151, "b": 11.223, "c": 12.244}, "sites": [["Cu", "8i", 0, 0, 0.3293], ["Au", "8h", 0, 0.3502, 0], ["Au", "16m", 0, 0.1548, 0.1655], ["Al", "4a", 0, 0, 0]], "relaxed_in": "r²SCAN", "starting_structure": "a guess, made by putting other elements into another crystal's structure, and relaxing or resizing it with learned potentials"}, "values": {"formation_energy_with_its_atom_put_in_its_element_eV": 0.57, "the_same_with_no_atom_moved_eV": 0.74, "element_as": "fcc Au (space group Fm-3m)", "change_of_net_moment_muB": 0.0}, "ground_state": {"method": "r²SCAN", "program": "dft", "energy_above_hull_meV_per_atom": 0, "magnetic_order": "none"}, "notes_on_the_results": {"notes": ["Of the sites that DFT relaxed, the cheapest is Au1.", "Relaxing moves the nearest atoms: 2 Al by 0.05 Å inwards; 2 Cu by 0.05 Å inwards; 8 Au by 0.07 Å inwards on average.", "A learned potential (PET-OMat) gave DFT its first guesses, and found no other low minimum by pushing the atoms around this vacancy. Also relaxed: Au2, 0.19 eV higher (its largest move is Au's 0.11 Å). That comparison is only on the relaxation's coarser k-points.", "The remaining notes are on the crystal's structure and ground state.", "Learned potentials relaxed some other structures of this formula and put them higher, and DFT didn't calculate them, so one may still be lower."]}, "run_times": {"this_property": ["The learned potential PET-OMat, relaxations of a supercell with a vacancy (53 atoms, 2 defect positions): 27 s on 16 vCPUs (AMD EPYC).", "r²SCAN relaxation in a fixed cell, 3 runs (24 k-points, 4 steps): from 53 s (54 atoms) to 95 s (53 atoms) on 16 vCPUs (Intel Xeon), summing to 3.6 min.", "r²SCAN single point, 8 runs: from 46 s (53 atoms, 24 k-points) to 3.5 min (53 atoms, 24 k-points, spin-polarised) on 16 vCPUs, summing to 16 min.", "r²SCAN single point (9 atoms, 144 k-points): 55 s on 4 vCPUs (Intel Xeon).", "Together these used 5.3 vCPU-hours.", "Its runs, timed or not, include those on the perfect crystal, but not any shared ones behind its element's energy."]}}